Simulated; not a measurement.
{"formula": "TlGdMnS3", "space_group": "Cmcm", "property": "refractive index and optical absorption", "method": {"name": "r²SCAN+rVV10 by independent particles, moved to HSE06's gap, without excitons, local fields, phonons or spin–orbit coupling", "program": "dft", "known_error": "We have no test on magnets, and in our tests on 54 other crystals with direct gaps over 1.2 eV, it missed the refractive index measured below the gap by 3% on average."}, "notes": ["The onsets share the error of HSE06's gap. In our tests on 44 magnetic insulators of 3d metals, HSE06 missed the measured gap, mostly an edge of absorption, by 0.7 eV on average, and was usually too wide.", "The remaining notes are on the crystal's structure and ground state.", "Without a U, the gap in r²SCAN+rVV10 of a compound with moments on an open d shell can be several times too narrow.", "r²SCAN+rVV10 can choose the wrong magnetic order, or give one to a crystal that really has none."], "caution": "Some of these results are doubtful; see the notes after them.", "structure": {"cell": {"a": 4.023, "b": 13.741, "c": 10.747}, "sites": [["Tl", "4c", 0, 0.2577, 0.25], ["Gd", "4a", 0, 0, 0], ["Mn", "4c", 0, 0.544, 0.25], ["S", "4c", 0, 0.9447, 0.25], ["S", "8f", 0, 0.3706, 0.5611]], "relaxed_in": "r²SCAN+rVV10", "starting_structure": "a calculated one from the Open Quantum Materials Database"}, "values": {"refractive_index_at_long_wavelengths": 2.47, "electronic_permittivity": 6.11, "refractive_index_at_589_nm": 2.64, "refractive_index_at_589_nm_by_polarisation": {"along a": 2.7, "along b": 2.54, "along c": 2.67}, "birefringence_at_long_wavelengths": 0.122, "birefringence_at_589_nm": 0.159, "abbe_number": 11, "onset_of_direct_absorption_at_1_per_μm_eV": 3.08, "onset_above_band_gap_eV": 0.31, "onset_of_direct_absorption_at_10_per_μm_eV": 3.22, "direct_absorption_at_589_nm_per_μm": 0, "efficiency_of_an_ideal_solar_cell_0.5_μm_thick_by_direct_absorption_percent": 3.7}, "ground_state": {"method": "r²SCAN+rVV10", "program": "dft", "energy_above_hull_meV_per_atom": 48, "magnetic_order": "antiferromagnetic"}, "notes_on_the_results": {"notes": ["Every transition is moved up by 1.02 eV, which makes the least direct gap 2.88 eV, as in HSE06. The band gap in HSE06 is 2.76 eV, and without phonons nothing is absorbed between the two.", "The transition across r²SCAN+rVV10's least direct gap is forbidden or nearly so: its Kane energy 2|p|²/m is under 0.01 eV. The first transition at that point whose mean Kane energy is 1 eV or more lies 1.89 eV higher.", "Some polarisation reaches 1 per μm at 3.02 eV, and at 3.14 eV all of them do, a spread of 0.12 eV. By axis, it is first reached at 3.12 eV along a, 3.13 eV along b and 3.02 eV along c.", "Up to 10 eV, the mean ε₂, smoothed by 0.1 eV, has peaks of 5.3 at 3.8 eV, 8.8 at 5.6 eV and 8.3 at 6.9 eV.", "Sunlight (AM1.5G) offers 3.4 mA/cm² above the band gap of 2.76 eV, of which a film 500 nm thick on a mirror, with no reflection at its front, absorbs 1.7 by direct transitions. With only the radiative loss of a perfect absorber with that gap, a film's efficiency would be 3.7%.", "In a magnet one shift for all transitions is crude, and those within an ion's own shell, which colour many such crystals, are missing. Its magnetic order, with its orbitals, has less symmetry than the given structure, and so adds to any difference between polarisations. Domains, or warmth, would average that part out. If p, d or f levels of Tl form a band edge, spin–orbit coupling mixes them, which can brighten a weak or forbidden transition, though not one that parity forbids, and can shrink the spread between polarisations. r²SCAN+rVV10 misplaces the f levels of Gd, so the transitions from or to them are unreliable.", "The order of its spins splits polarisations that the given structure makes alike, so the spread of the onsets is unsure, and the birefringence may owe something to that order."]}, "run_times": {"this_property": ["HSE06 single point with band energies (24 atoms, 12 k-points, bands at 7 k-points, spin-polarised): 5.6 min on 16 vCPUs (Intel Xeon).", "r²SCAN+rVV10 single point with independent-particle optics (24 atoms, 72 k-points, 36-point k-mesh for the optics, 304 bands, k·p interpolation between the k-points, spin-polarised): 7.0 min on 16 vCPUs (Intel Xeon).", "r²SCAN+rVV10 single point with independent-particle optics (24 atoms, 72 k-points, 1 k-point for the optics, 110 empty bands, spin-polarised): 3.1 min on 16 vCPUs (Intel Xeon).", "Together these used 4.2 vCPU-hours."]}}